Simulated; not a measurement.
{"material": "amorphous SiO₂/largely crystalline HfO₂ with an oxide layer of 50% Ga and 50% Sc, at 3.6×10¹⁴ cations/cm²", "family": "thinner and thicker dipole layers between amorphous silica and largely crystalline hafnia", "design": {"dopant": "Sc", "codopant": "Ga", "share": 50, "cations": 4}, "added_cations_1e14_per_cm2": {"Ga": 1.81, "Sc": 1.81}, "method": "Learned potentials made this structure. NEP89 quenched the two films, and PET-MAD relaxed them, and then, with every mass set to 25 u, melted the middle of the stack at 5000 K, held it at 3200 K for 4.5 ps, cooled it to 1400 K in 9 ps and then to 100 K, and relaxed it. r²SCAN at 500 eV (PAW, Γ point, dipole correction) then relaxed it for up to 12 steps, towards 0.12 eV/Å. Atoms tagged 0 stayed where the potentials put them, and those tagged 2 moved as one body. The undoped stacks' and crystalline oxides' values were calculated beforehand in the DFT code, with the same PAW files. A threshold shift is the vacuum step of a blank, which is the same stack with a layer of HfO₂, less this stack's. The blank's layer has as many cations as this one. What HSE06 adds to the blank is taken from a blank with eight. No cell was tested for whether bonds still join the silica to the hafnia.", "check_against_measurements": "At this dose the method failed its check. With La, Al and Y, mean shifts from the blank were 0.165 V off, where predicting no shift gives 0.166, though the three came out in the measured order. From the stack with no layer, which wasn't the check's zero, they were 0.05 V off. The measured values were interpolated or scaled from other doses, and the other elements and quantities are unchecked at this one. No measured shift was compared for Ga. Measured with Sc alone, in other stacks: −0.05 V for a whole film of its oxide, with fixed charge taken out (Adachi et al., ECS Transactions 11(4), 157, 2007).", "limits": "There is no silicon channel, gate metal or fixed charge, and the layer was put at the interface by hand. The potentials have no explicit long-range electrostatics. PET-MAD's energies favour large dipoles more than r²SCAN's do, so it probably exaggerates differences between layers. The slab's free faces can set its gap. The melt's height is fixed by an assumed volume for each oxide, which the added thickness mostly repeats.", "note": "This is one small glass. Its step scatters from glass to glass by 0.6 to 1.2 V, depending on the layer, so only the mean of many is a prediction. A state's shares are as the DFT code divides it among the atoms, and another division would give other shares.", "zero_of_the_shifts": "The blank only adds HfO₂ to HfO₂, which should shift nothing, yet its vacuum step lies 0.21 ± 0.05 V from that of the stack with no layer, for an unknown cause. So the zero of these shifts is unsure by about that much, and those from the blank were mostly more negative than the measured ones. This layer's mean shift is negative from the blank and positive from the stack with no layer, so the calculation doesn't show which way it moves a threshold.", "threshold_shift_of_all_cells_V": {"mean": -0.055, "standard_error": 0.077, "cells": 127, "mean_from_the_stack_with_no_layer": 0.153}, "r2SCAN": {"vacuum_step_hafnia_less_silica_eV": -1.977, "slab_gap_eV": 4.184, "highest_filled_state_shares": {"Si": 0.02, "O": 0.95, "Hf": 0.01, "Ga": 0.0, "Sc": 0.01}, "lowest_empty_state_shares": {"Si": 0.0, "O": 0.35, "Hf": 0.44, "Ga": 0.0, "Sc": 0.19}, "threshold_shift_V": 0.391, "largest_force_left_eV_per_angstrom": 0.096, "dopants": {"Ga": {"effective_coordination_number": 4.01, "oxygen_bond_angstrom": 1.886, "share_of_its_oxygens_on_Si": 0.75, "share_of_its_oxygens_on_Hf": 0.38}, "Sc": {"effective_coordination_number": 4.39, "oxygen_bond_angstrom": 2.059, "share_of_its_oxygens_on_Si": 0.67, "share_of_its_oxygens_on_Hf": 0.44}}, "Si_O_Si_bridges": 41, "oxygens_on_one_Si": 13, "O_O_bonds": 0}, "structure_from_the_learned_potentials": {"cell_angstrom": [10.5, 10.5, 28.0], "elements": "Si Si Si Si O Si O O O O O O O O Si O Si O O O O Si Si O Si O Si Si O Si O Si O O Si O O Si Si O Si O O O Si O Si O O O O O O O O Si O O O Si O O O O O O Si O O O Si O O O O Hf Hf Hf O O Hf O Hf O Hf O O Hf O O Hf Hf O O Hf Hf O O Hf Hf O O O O Hf O O Hf O Hf O O Hf O O O O O O O Hf O O O O Hf Hf O O O O O Hf Hf O O O O O O O O Hf Hf Ga O O O Sc O O O Ga Sc", "tags": "1011010101001010100110011001000000101001000111001101111100101101010111101222222221111221111221211111112211122121212122121112112122111222121222221111111111", "positions_angstrom": [[5.896, 1.117, 11.037], [0.029, 0.477, 6.429], [4.553, 4.382, 13.798], [1.354, 1.051, 10.154], [0.359, 4.674, 5.79], [8.758, 1.541, 10.528], [9.82, 3.483, 7.812], [2.37, 3.174, 16.938], [0.684, 6.24, 7.999], [7.45, 1.382, 11.497], [0.181, 1.954, 5.777], [3.672, 9.9, 8.081], [7.808, 8.116, 18.372], [10.15, 7.222, 5.801], [4.596, 3.806, 9.744], [7.643, 7.976, 5.879], [10.312, 6.212, 9.393], [6.54, 6.491, 7.677], [8.519, 3.264, 5.509], [5.566, 0.056, 9.824], [1.562, 8.472, 12.324], [5.299, 6.483, 8.689], [2.772, 0.63, 7.48], [5.489, 5.617, 13.816], [9.448, 8.547, 14.436], [7.267, 3.893, 7.731], [9.726, 9.904, 8.95], [2.148, 5.174, 11.105], [4.418, 3.445, 8.18], [9.18, 8.419, 6.305], [9.658, 9.838, 5.63], [4.358, 3.107, 6.61], [4.987, 6.878, 5.598], [2.139, 1.494, 8.708], [1.834, 4.01, 14.108], [1.559, 10.446, 6.637], [4.186, 8.345, 12.602], [0.732, 6.16, 6.369], [6.57, 6.749, 6.088], [5.267, 7.992, 9.286], [3.713, 6.039, 6.261], [9.44, 8.628, 7.924], [3.912, 6.239, 7.865], [5.309, 2.559, 10.512], [4.482, 9.409, 9.402], [2.92, 6.595, 11.049], [8.556, 4.02, 8.686], [9.779, 0.637, 7.874], [4.491, 2.994, 13.079], [1.936, 4.791, 12.684], [2.232, 6.563, 5.868], [10.4, 1.742, 10.661], [5.413, 5.247, 9.763], [8.162, 8.393, 15.496], [8.337, 2.957, 9.858], [4.754, 9.666, 13.377], [7.074, 5.351, 5.438], [8.817, 5.601, 9.009], [0.598, 4.554, 15.019], [9.993, 3.36, 6.2], [10.03, 7.56, 10.212], [5.242, 0.368, 12.319], [3.708, 4.437, 5.913], [0.654, 10.003, 9.828], [3.584, 1.677, 6.521], [1.816, 2.435, 13.957], [7.146, 3.866, 6.106], [3.143, 4.077, 10.44], [3.247, 9.15, 10.399], [8.646, 10.431, 10.014], [2.941, 8.124, 11.614], [5.812, 2.971, 5.876], [9.365, 3.315, 16.926], [0.671, 6.661, 22.509], [7.675, 6.66, 22.502], [4.174, 0.042, 21.031], [5.924, 2.706, 22.132], [7.674, 0.044, 21.033], [5.924, 4.177, 20.739], [9.426, 6.705, 20.546], [9.423, 2.706, 22.138], [5.904, 0.393, 16.9], [4.175, 9.625, 17.256], [7.616, 2.815, 18.605], [0.873, 9.708, 17.025], [5.925, 6.704, 20.546], [9.424, 4.177, 20.748], [4.055, 4.348, 17.223], [9.718, 7.046, 13.816], [4.202, 8.148, 18.733], [7.553, 9.679, 17.088], [7.674, 5.292, 21.029], [7.67, 3.854, 22.559], [2.4, 5.663, 17.063], [0.674, 5.294, 21.034], [7.534, 4.319, 17.062], [4.154, 2.883, 18.672], [0.639, 5.589, 18.947], [0.694, 4.328, 17.268], [2.38, 1.757, 18.452], [2.37, 1.15, 11.377], [4.228, 5.589, 18.877], [2.42, 1.457, 20.549], [2.423, 9.43, 20.748], [9.376, 1.722, 18.404], [0.705, 0.348, 18.85], [0.193, 9.014, 15.346], [0.672, 0.044, 21.035], [5.926, 1.454, 20.549], [5.886, 6.987, 18.417], [2.42, 6.708, 20.551], [2.509, 0.443, 16.914], [4.174, 5.292, 21.03], [2.552, 8.445, 16.889], [4.176, 6.659, 22.505], [5.735, 5.798, 16.773], [9.423, 9.428, 20.743], [4.175, 3.851, 22.557], [4.181, 0.33, 18.89], [5.925, 9.426, 20.742], [5.896, 1.77, 18.42], [7.615, 0.302, 18.88], [7.661, 5.569, 18.739], [0.673, 1.411, 22.51], [9.827, 5.965, 16.809], [9.455, 6.926, 18.497], [2.424, 2.706, 22.135], [9.218, 9.451, 13.136], [7.672, 9.102, 22.559], [0.671, 9.104, 22.56], [0.616, 2.85, 18.698], [5.823, 8.346, 16.829], [2.409, 7.068, 18.422], [2.422, 7.956, 22.136], [4.174, 9.101, 22.559], [0.674, 3.854, 22.562], [9.363, 0.215, 16.975], [7.674, 1.411, 22.508], [3.598, 0.061, 14.101], [4.173, 1.409, 22.504], [2.424, 4.178, 20.746], [9.423, 1.457, 20.552], [5.924, 7.954, 22.132], [9.423, 7.955, 22.132], [9.578, 5.682, 14.954], [7.826, 5.269, 15.252], [5.81, 8.937, 14.335], [5.831, 3.242, 16.806], [10.34, 8.834, 11.65], [3.313, 4.502, 14.851], [0.705, 5.224, 10.371], [0.529, 8.16, 18.363], [3.117, 1.512, 13.058], [6.375, 7.13, 15.071]]}, "structure_after_r2SCAN": {"cell_angstrom": [10.5, 10.5, 28.0], "elements": "Si Si Si Si O Si O O O O O O O O Si O Si O O O O Si Si O Si O Si Si O Si O Si O O Si O O Si Si O Si O O O Si O Si O O O O O O O O Si O O O Si O O O O O O Si O O O Si O O O O Hf Hf Hf O O Hf O Hf O Hf O O Hf O O Hf Hf O O Hf Hf O O Hf Hf O O O O Hf O O Hf O Hf O O Hf O O O O O O O Hf O O O O Hf Hf O O O O O Hf Hf O O O O O O O O Hf Hf Ga O O O Sc O O O Ga Sc", "tags": "1011010101001010100110011001000000101001000111001101111100101101010111101222222221111221111221211111112211122121212122121112112122111222121222221111111111", "positions_angstrom": [[5.822, 1.188, 10.997], [0.029, 0.477, 6.429], [4.373, 4.604, 13.69], [1.322, 1.059, 10.168], [0.359, 4.674, 5.79], [8.716, 1.525, 10.527], [9.82, 3.483, 7.812], [2.041, 3.666, 16.727], [0.684, 6.24, 7.999], [7.373, 1.384, 11.47], [0.181, 1.954, 5.777], [3.672, 9.9, 8.081], [7.445, 8.614, 18.153], [10.15, 7.222, 5.801], [4.573, 3.864, 9.72], [7.643, 7.976, 5.879], [10.289, 6.247, 9.366], [6.54, 6.491, 7.677], [8.519, 3.264, 5.509], [5.557, 0.072, 9.831], [1.413, 8.594, 12.277], [5.299, 6.483, 8.689], [2.772, 0.63, 7.48], [5.278, 5.859, 13.624], [9.186, 8.985, 14.279], [7.267, 3.893, 7.731], [9.726, 9.904, 8.95], [2.14, 5.294, 11.046], [4.418, 3.445, 8.18], [9.18, 8.419, 6.305], [9.658, 9.838, 5.63], [4.358, 3.107, 6.61], [4.987, 6.878, 5.598], [2.139, 1.494, 8.708], [1.681, 4.205, 14.052], [1.559, 10.446, 6.637], [3.952, 8.53, 12.774], [0.732, 6.16, 6.369], [6.57, 6.749, 6.088], [5.235, 7.994, 9.298], [3.713, 6.039, 6.261], [9.44, 8.628, 7.924], [3.912, 6.239, 7.865], [5.262, 2.63, 10.506], [4.472, 9.423, 9.406], [2.879, 6.732, 11.059], [8.556, 4.02, 8.686], [9.779, 0.637, 7.874], [4.368, 3.163, 13.089], [1.945, 4.907, 12.616], [2.232, 6.563, 5.868], [10.352, 1.734, 10.663], [5.434, 5.268, 9.768], [8.019, 8.744, 15.422], [8.322, 2.958, 9.864], [4.688, 9.868, 13.346], [7.074, 5.351, 5.438], [8.817, 5.601, 9.009], [0.378, 4.873, 14.788], [9.993, 3.36, 6.2], [9.983, 7.601, 10.166], [4.982, 0.591, 12.266], [3.708, 4.437, 5.913], [0.647, 10.018, 9.819], [3.584, 1.677, 6.521], [1.721, 2.622, 13.963], [7.146, 3.866, 6.106], [3.123, 4.197, 10.382], [3.267, 9.25, 10.455], [8.614, 10.427, 9.99], [2.826, 8.255, 11.648], [5.812, 2.971, 5.876], [9.045, 3.798, 16.688], [0.332, 7.187, 22.239], [7.335, 7.186, 22.232], [3.834, 0.568, 20.761], [5.584, 3.232, 21.862], [7.334, 0.57, 20.763], [5.584, 4.703, 20.469], [9.086, 7.231, 20.276], [9.083, 3.232, 21.868], [5.606, 0.883, 16.611], [3.823, 10.157, 16.852], [7.275, 3.309, 18.349], [0.532, 10.207, 16.788], [5.585, 7.23, 20.276], [9.085, 4.703, 20.477], [3.743, 4.836, 17.003], [9.499, 7.485, 13.586], [3.875, 8.678, 18.403], [7.226, 10.142, 16.823], [7.335, 5.817, 20.758], [7.33, 4.38, 22.289], [2.085, 6.156, 16.814], [0.334, 5.819, 20.764], [7.204, 4.781, 16.835], [3.835, 3.386, 18.439], [0.294, 6.103, 18.694], [0.378, 4.812, 17.058], [2.057, 2.244, 18.198], [2.302, 1.234, 11.424], [3.905, 6.124, 18.617], [2.081, 1.983, 20.279], [2.083, 9.956, 20.478], [9.046, 2.213, 18.138], [0.36, 0.86, 18.6], [-0.026, 9.485, 15.088], [0.332, 0.57, 20.764], [5.586, 1.98, 20.278], [5.541, 7.532, 18.144], [2.08, 7.234, 20.28], [2.137, 0.959, 16.636], [3.834, 5.818, 20.76], [2.199, 8.947, 16.625], [3.836, 7.184, 22.234], [5.478, 6.256, 16.539], [9.083, 9.954, 20.472], [3.835, 4.377, 22.287], [3.841, 0.833, 18.571], [5.585, 9.952, 20.472], [5.557, 2.239, 18.142], [7.276, 0.801, 18.607], [7.371, 6.06, 18.468], [0.333, 1.937, 22.239], [9.597, 6.456, 16.528], [9.117, 7.422, 18.211], [2.084, 3.232, 21.864], [8.98, 9.836, 12.947], [7.332, 9.628, 22.289], [0.331, 9.63, 22.29], [0.279, 3.345, 18.474], [5.493, 8.826, 16.492], [2.085, 7.587, 18.145], [2.083, 8.482, 21.866], [3.835, 9.627, 22.288], [0.334, 4.38, 22.292], [9.033, 0.695, 16.716], [7.334, 1.937, 22.238], [3.665, 0.255, 14.295], [3.833, 1.935, 22.233], [2.084, 4.704, 20.475], [9.083, 1.983, 20.282], [5.584, 8.48, 21.862], [9.083, 8.481, 21.862], [9.384, 6.077, 14.707], [7.61, 5.732, 15.017], [5.98, 9.195, 13.979], [5.5, 3.709, 16.542], [10.127, 8.783, 11.701], [3.158, 4.771, 14.774], [0.678, 5.292, 10.369], [0.182, 8.665, 18.118], [3.055, 1.678, 13.085], [6.186, 7.394, 14.828]]}, "run_times": ["melt and quench of 2 cells with the learned potential PET-MAD, 64 runs (154 atoms): 1,962 to 5,348 s each on 4 vCPUs (AMD EPYC, Intel Xeon).", "r²SCAN relaxation, 128 runs (154 atoms): 89 to 797 s each on 16 vCPUs (AMD EPYC, Intel Xeon).", "HSE06 single point, 4 runs (154 atoms): 390 to 873 s each on 16 vCPUs (AMD EPYC, Intel Xeon)."]}